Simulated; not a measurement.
{"material": "amorphous SiO₂/largely crystalline HfO₂ with an oxide layer of 75% Lu and 25% Ga", "family": "dipole layers between amorphous silica and largely crystalline hafnia", "design": {"dopant": "Ga", "codopant": "Lu", "share": 75}, "added_cations_1e14_per_cm2": {"Ga": 1.81, "Lu": 5.44}, "method": "Learned potentials made this structure. NEP89 quenched the two films, and PET-MAD relaxed them, and then, with every mass set to 25 u, melted the middle of the stack at 5000 K, held it at 3200 K for 4.5 ps, cooled it to 1400 K in 9 ps and then to 100 K, and relaxed it. r²SCAN at 500 eV (PAW, Γ point, dipole correction) then relaxed it for up to 12 steps, towards 0.12 eV/Å. Atoms tagged 0 stayed where the potentials put them, and those tagged 2 moved as one body. The undoped stacks' and crystalline oxides' values were calculated beforehand in the DFT code, with the same PAW files. A threshold shift is the vacuum step of a blank, which is the same stack with a layer of HfO₂, less this stack's.", "check_against_measurements": "This method missed its check: for six elements, differences between mean shifts were 0.32 V off, where 0.25 was allowed and predicting no change gives 0.44. That supports a large change's direction, and not its size. The other quantities are unchecked. No measured shift was compared for Ga. No measured shift was compared for Lu.", "limits": "There is no silicon channel, gate metal or fixed charge, and the layer was put at the interface by hand. The potentials have no explicit long-range electrostatics. PET-MAD's energies favour large dipoles more than r²SCAN's do, so it probably exaggerates differences between layers. The slab's free faces can set its gap. The melt's height is fixed by an assumed volume for each oxide, which the added thickness mostly repeats.", "note": "This is one small glass. Its step scatters from glass to glass by 0.6 to 1.2 V, depending on the layer, so only the mean of many is a prediction. A state's shares are as the DFT code divides it among the atoms, and another division would give other shares.", "zero_of_the_shifts": "The blank only adds HfO₂ to HfO₂, which should shift nothing, yet its vacuum step lies 0.26 ± 0.05 V from that of the stack with no layer, for an unknown cause. So the zero of these shifts is unsure by about that much, and those from the blank were mostly more negative than the measured ones. This layer's mean shift is negative from the blank and positive from the stack with no layer, so the calculation doesn't show which way it moves a threshold.", "threshold_shift_of_all_cells_V": {"mean": -0.138, "standard_error": 0.07, "cells": 128, "mean_from_the_stack_with_no_layer": 0.127}, "r2SCAN": {"vacuum_step_hafnia_less_silica_eV": -0.562, "slab_gap_eV": 4.129, "highest_filled_state_shares": {"Si": 0.0, "O": 0.92, "Hf": 0.04, "Lu": 0.04, "Ga": 0.0}, "lowest_empty_state_shares": {"Si": 0.08, "O": 0.63, "Hf": 0.11, "Lu": 0.07, "Ga": 0.11}, "threshold_shift_V": -0.946, "largest_force_left_eV_per_angstrom": 0.118, "dopants": {"Ga": {"effective_coordination_number": 3.92, "oxygen_bond_angstrom": 1.871, "share_of_its_oxygens_on_Si": 0.29, "share_of_its_oxygens_on_Hf": 0.57}, "Lu": {"effective_coordination_number": 5.32, "oxygen_bond_angstrom": 2.197, "share_of_its_oxygens_on_Si": 0.48, "share_of_its_oxygens_on_Hf": 0.52}}, "Si_O_Si_bridges": 41, "oxygens_on_one_Si": 14, "O_O_bonds": 0}, "structure_from_the_learned_potentials": {"cell_angstrom": [10.5, 10.5, 29.0], "elements": "Si O O O O O O Si O Si O O Si O Si Si O O O O O O O Si O Si Si Si O Si O O Si O Si O O O Si Si O O O O O O Si Si O O O O O O Si Si O O O O O Si Si O O O O Si O Si O Si O Hf Hf O Hf Hf Hf O O Hf Hf O O Hf Hf O Hf O O O O O O O Hf O Hf Hf O O O Hf O O O O O O Hf O O Hf O O O Hf O O O Hf O O O Hf O Hf O O O O O O O Hf Hf O Hf Hf O O O O Lu Lu Lu Lu O O O O Lu O O Ga O Lu O O O O Ga O", "tags": "00010101010100010110011010101001110000010110100111100011001011001011111012222121222122121121212221111221221122111111122222211221112121211221211111111111111111111111", "positions_angstrom": [[4.192, 7.309, 6.291], [10.113, 2.678, 6.967], [5.676, 0.878, 5.169], [7.651, 5.274, 10.11], [7.445, 2.252, 6.674], [2.265, 9.13, 10.578], [2.158, 2.069, 6.445], [4.511, 7.756, 13.903], [2.629, 6.923, 6.063], [5.632, 5.086, 13.5], [1.363, 6.406, 8.391], [2.575, 5.815, 10.74], [7.486, 5.762, 8.625], [6.693, 7.176, 8.512], [5.198, 10.013, 5.988], [8.897, 0.22, 9.717], [8.448, 8.192, 6.424], [7.97, 9.128, 12.883], [3.44, 7.129, 14.836], [10.499, 6.681, 6.024], [5.989, 3.708, 5.301], [3.67, 3.393, 10.256], [0.346, 7.392, 10.455], [3.377, 1.341, 7.241], [0.742, 1.766, 15.303], [1.363, 6.176, 6.764], [0.881, 3.32, 14.765], [5.959, 2.256, 6.051], [9.9, 4.09, 15.008], [1.162, 3.162, 7.127], [6.44, 9.789, 7.009], [9.437, 3.206, 12.138], [1.154, 6.052, 9.991], [10.418, 10.136, 9.964], [8.837, 1.728, 7.272], [5.156, 6.067, 5.931], [8.263, 9.516, 8.827], [6.666, 4.734, 7.671], [5.213, 7.354, 9.129], [0.494, 3.37, 11.734], [4.788, 8.552, 5.385], [9.031, 0.879, 13.765], [4.905, 5.887, 9.839], [4.737, 2.256, 7.151], [6.583, 1.009, 13.194], [1.644, 3.34, 8.682], [6.424, 5.077, 6.077], [7.979, 0.265, 12.718], [8.205, 0.506, 11.14], [4.557, 4.803, 12.289], [1.254, 3.501, 13.158], [8.926, 6.031, 7.942], [8.643, 1.626, 8.879], [3.774, 10.405, 6.657], [3.96, 4.94, 10.77], [9.506, 8.404, 13.204], [4.245, 7.67, 7.888], [7.83, 5.786, 5.576], [4.899, 8.535, 10.201], [1.404, 4.589, 6.44], [0.176, 9.106, 12.336], [0.672, 8.959, 10.794], [8.938, 6.659, 6.431], [8.978, 0.225, 6.659], [5.273, 4.737, 15.046], [2.813, 1.052, 8.738], [0.3, 4.797, 10.761], [2.46, 2.407, 9.708], [4.149, 0.234, 11.582], [3.769, 9.232, 11.129], [5.775, 6.755, 13.506], [8.029, 9.513, 7.217], [5.618, 7.267, 16.987], [9.564, 1.522, 23.404], [4.316, 9.355, 22.304], [0.817, 7.916, 23.828], [6.064, 1.52, 23.405], [9.712, 0.582, 19.687], [9.564, 6.771, 23.403], [4.21, 9.529, 20.173], [2.566, 8.239, 22.011], [7.813, 9.358, 22.307], [2.565, 6.768, 23.4], [3.209, 10.032, 17.819], [0.811, 5.476, 23.77], [0.815, 4.105, 22.302], [9.441, 5.823, 19.668], [7.81, 5.478, 23.777], [2.714, 0.58, 19.622], [0.965, 1.724, 20.047], [7.816, 2.67, 23.831], [6.019, 9.656, 18.332], [6.065, 2.991, 22.015], [0.915, 9.754, 16.525], [7.816, 7.92, 23.831], [4.314, 7.916, 23.829], [7.813, 4.108, 22.305], [2.334, 4.71, 18.172], [7.806, 8.59, 18.412], [4.396, 8.42, 18.328], [7.906, 9.6, 20.197], [2.565, 2.988, 22.01], [4.312, 2.667, 23.829], [4.792, 0.179, 13.472], [7.81, 0.229, 23.779], [9.553, 0.269, 21.82], [2.596, 7.415, 18.014], [7.868, 4.356, 20.136], [0.817, 2.667, 23.828], [2.56, 0.264, 21.818], [0.921, 3.202, 18.586], [7.468, 6.854, 19.552], [9.68, 4.573, 17.956], [6.002, 5.384, 19.728], [4.428, 1.605, 19.677], [7.7, 1.537, 19.448], [9.533, 8.701, 14.769], [0.815, 9.355, 22.303], [9.563, 8.243, 22.016], [6.06, 0.268, 21.819], [0.811, 0.226, 23.772], [4.314, 4.106, 22.302], [2.561, 5.514, 21.818], [9.501, 9.772, 18.171], [3.837, 8.507, 12.612], [6.065, 6.768, 23.404], [6.059, 5.517, 21.817], [6.016, 0.505, 19.806], [9.902, 1.907, 18.077], [4.256, 4.451, 20.24], [4.315, 0.225, 23.775], [0.608, 6.686, 16.379], [6.066, 8.241, 22.016], [0.69, 4.397, 20.198], [9.552, 5.518, 21.818], [2.266, 0.668, 16.312], [0.648, 8.27, 18.088], [9.564, 2.992, 22.016], [2.565, 1.519, 23.402], [2.626, 5.874, 19.714], [4.314, 5.474, 23.774], [0.919, 9.648, 19.846], [4.507, 6.849, 19.597], [0.758, 6.882, 19.722], [2.527, 5.906, 16.298], [8.24, 2.837, 14.229], [9.391, 0.166, 16.021], [7.412, 7.999, 14.985], [6.304, 4.477, 17.891], [1.992, 4.043, 15.605], [7.913, 6.026, 15.816], [9.376, 7.251, 18.101], [8.007, 3.028, 17.999], [7.73, 9.312, 16.47], [1.356, 2.238, 10.91], [9.664, 5.592, 16.311], [2.288, 1.869, 17.885], [8.65, 5.19, 11.828], [7.969, 2.057, 16.111], [3.58, 0.824, 14.791], [5.416, 9.027, 14.458], [7.073, 4.426, 13.142], [6.177, 5.576, 16.458], [9.181, 6.868, 12.938]]}, "structure_after_r2SCAN": {"cell_angstrom": [10.5, 10.5, 29.0], "elements": "Si O O O O O O Si O Si O O Si O Si Si O O O O O O O Si O Si Si Si O Si O O Si O Si O O O Si Si O O O O O O Si Si O O O O O O Si Si O O O O O Si Si O O O O Si O Si O Si O Hf Hf O Hf Hf Hf O O Hf Hf O O Hf Hf O Hf O O O O O O O Hf O Hf Hf O O O Hf O O O O O O Hf O O Hf O O O Hf O O O Hf O O O Hf O Hf O O O O O O O Hf Hf O Hf Hf O O O O Lu Lu Lu Lu O O O O Lu O O Ga O Lu O O O O Ga O", "tags": "00010101010100010110011010101001110000010110100111100011001011001011111012222121222122121121212221111221221122111111122222211221112121211221211111111111111111111111", "positions_angstrom": [[4.192, 7.309, 6.291], [10.113, 2.678, 6.967], [5.676, 0.878, 5.169], [7.66, 5.29, 10.11], [7.445, 2.252, 6.674], [2.331, 9.179, 10.496], [2.158, 2.069, 6.445], [4.648, 7.895, 13.772], [2.629, 6.923, 6.063], [5.692, 5.199, 13.415], [1.363, 6.406, 8.391], [2.597, 5.849, 10.749], [7.486, 5.762, 8.625], [6.693, 7.176, 8.512], [5.198, 10.013, 5.988], [8.943, 0.217, 9.685], [8.448, 8.192, 6.424], [8.096, 9.169, 12.874], [3.543, 7.247, 14.642], [10.499, 6.681, 6.024], [5.989, 3.708, 5.301], [3.671, 3.424, 10.226], [0.403, 7.444, 10.427], [3.377, 1.341, 7.241], [0.901, 1.845, 15.153], [1.363, 6.176, 6.764], [1.011, 3.404, 14.646], [5.959, 2.256, 6.051], [10.038, 4.171, 14.873], [1.162, 3.162, 7.127], [6.44, 9.789, 7.009], [9.497, 3.241, 12.105], [1.186, 6.089, 9.991], [10.475, 10.15, 9.862], [8.837, 1.728, 7.272], [5.156, 6.067, 5.931], [8.263, 9.516, 8.827], [6.666, 4.734, 7.671], [5.213, 7.354, 9.129], [0.541, 3.403, 11.677], [4.788, 8.552, 5.385], [9.156, 0.941, 13.706], [4.908, 5.901, 9.834], [4.737, 2.256, 7.151], [6.705, 1.062, 13.119], [1.644, 3.34, 8.682], [6.424, 5.077, 6.077], [8.098, 0.301, 12.691], [8.303, 0.51, 11.114], [4.583, 4.817, 12.27], [1.374, 3.609, 13.042], [8.926, 6.031, 7.942], [8.643, 1.626, 8.879], [3.774, 10.405, 6.657], [3.967, 4.956, 10.766], [9.651, 8.453, 13.173], [4.245, 7.67, 7.888], [7.83, 5.786, 5.576], [4.956, 8.584, 10.148], [1.404, 4.589, 6.44], [0.279, 9.205, 12.275], [0.741, 9.011, 10.734], [8.938, 6.659, 6.431], [8.978, 0.225, 6.659], [5.327, 4.922, 14.972], [2.813, 1.052, 8.738], [0.327, 4.823, 10.702], [2.477, 2.409, 9.702], [4.229, 0.397, 11.37], [3.837, 9.379, 11.003], [5.853, 6.861, 13.304], [8.029, 9.513, 7.217], [5.903, 7.426, 16.737], [9.831, 1.644, 23.223], [4.583, 9.478, 22.122], [1.084, 8.039, 23.646], [6.332, 1.642, 23.223], [9.991, 0.7, 19.518], [9.831, 6.894, 23.222], [4.446, 9.639, 19.984], [2.833, 8.361, 21.829], [8.081, 9.48, 22.125], [2.832, 6.89, 23.219], [3.486, 10.165, 17.607], [1.079, 5.598, 23.588], [1.082, 4.227, 22.12], [9.718, 5.936, 19.495], [8.077, 5.6, 23.595], [2.974, 0.701, 19.444], [1.229, 1.853, 19.881], [8.083, 2.792, 23.649], [6.278, 9.742, 18.205], [6.332, 3.113, 21.834], [1.168, 9.866, 16.366], [8.083, 8.042, 23.65], [4.581, 8.039, 23.648], [8.08, 4.23, 22.123], [2.61, 4.813, 18.017], [8.076, 8.715, 18.282], [4.648, 8.563, 18.132], [8.168, 9.719, 20.037], [2.832, 3.11, 21.828], [4.58, 2.789, 23.648], [4.888, 0.26, 13.29], [8.077, 0.351, 23.598], [9.82, 0.391, 21.638], [2.858, 7.522, 17.815], [8.138, 4.47, 19.954], [1.084, 2.789, 23.647], [2.827, 0.386, 21.637], [1.177, 3.321, 18.409], [7.735, 6.969, 19.386], [9.94, 4.69, 17.778], [6.272, 5.513, 19.567], [4.686, 1.719, 19.51], [7.966, 1.648, 19.306], [9.711, 8.757, 14.724], [1.082, 9.477, 22.121], [9.831, 8.365, 21.834], [6.327, 0.39, 21.638], [1.079, 0.348, 23.59], [4.582, 4.228, 22.12], [2.828, 5.636, 21.636], [9.769, 9.865, 18.024], [3.973, 8.77, 12.541], [6.332, 6.891, 23.222], [6.326, 5.639, 21.636], [6.274, 0.625, 19.639], [10.159, 2.012, 17.904], [4.522, 4.587, 20.06], [4.582, 0.348, 23.593], [0.847, 6.757, 16.201], [6.333, 8.364, 21.834], [0.936, 4.513, 20.014], [9.82, 5.64, 21.637], [2.483, 0.792, 16.153], [0.902, 8.367, 17.9], [9.832, 3.115, 21.834], [2.832, 1.641, 23.22], [2.912, 5.996, 19.535], [4.582, 5.597, 23.592], [1.199, 9.769, 19.657], [4.794, 6.965, 19.362], [1.024, 6.998, 19.531], [2.76, 5.968, 16.133], [8.333, 2.905, 14.146], [9.632, 0.289, 15.911], [7.506, 8.146, 14.973], [6.552, 4.589, 17.733], [2.134, 4.099, 15.498], [8.113, 6.125, 15.662], [9.626, 7.354, 17.914], [8.269, 3.158, 17.888], [7.93, 9.504, 16.367], [1.364, 2.225, 10.884], [9.872, 5.712, 16.135], [2.537, 1.984, 17.716], [8.725, 5.253, 11.802], [8.15, 2.161, 16.026], [3.743, 0.993, 14.591], [5.539, 9.145, 14.364], [7.125, 4.504, 13.098], [6.399, 5.681, 16.313], [9.352, 6.928, 12.845]]}, "run_times": ["melt and quench of 2 cells with the learned potential PET-MAD, 64 runs (164 atoms): 2,304 to 6,166 s each on 4 vCPUs (AMD EPYC, Intel Xeon).", "r²SCAN relaxation, 128 runs (164 atoms): 111 to 1,505 s each on 16 vCPUs (AMD EPYC, Intel Xeon).", "HSE06 single point, 4 runs (164 atoms): 470 to 1,416 s each on 16 vCPUs (AMD EPYC, Intel Xeon)."]}